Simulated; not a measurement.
{"formula": "YFeBN", "space_group": "P4/nmm", "property": "plasma frequency and Fermi velocity", "method": {"name": "r²SCAN", "program": "The DFT code and BoltzTraP2 26.3.1", "known_error": "In our tests on 28 metals, its plasma frequencies missed the measured ones by 13% in the median and were mostly too high, most of all in the magnets Fe and FeSn, at 1.7 and 2.6 times the measured."}, "notes": ["BoltzTraP2 interpolated the bands from 128 irreducible k-points. The sums over the Fermi surface are at 300 K, without spin–orbit coupling. The plasma frequency is Drude's, unscreened. All electrons are taken to have one mean free path λ, which isn't calculated. Correlations that make electrons heavier are left out.", "These are the figures of the magnetic order that is given, and can change much with that order.", "The remaining notes are on the crystal's structure and ground state.", "r²SCAN can give a metal moments that are too large, or that the real one lacks, and can choose the wrong order."], "structure": {"origin_choice": 2, "cell": {"a": 3.445, "c": 7.796}, "sites": [["Y", "2c", 0.25, 0.25, 0.334], ["Fe", "2a", 0.75, 0.25, 0], ["B", "2c", 0.25, 0.25, 0.8277], ["N", "2c", 0.25, 0.25, 0.6396]], "relaxed_in": "r²SCAN", "starting_structure": "a calculated one from the Alexandria database"}, "values": {"plasma_frequency_eV": 3.04, "rms_fermi_velocity_1e5_m_per_s": 3.16, "resistivity_times_mean_free_path_1e-16_ohm_m2": 19.0, "lowest_plasma_frequency_eV": 1.91, "highest_plasma_frequency_eV": 3.47, "resistivity_times_mean_free_path_along_best_axis_1e-16_ohm_m2": 15.4, "resistivity_times_mean_free_path_along_worst_axis_1e-16_ohm_m2": 35.8}, "ground_state": {"method": "r²SCAN", "program": "dft", "energy_above_hull_meV_per_atom": 41, "magnetic_order": "antiferromagnetic"}, "notes_on_the_results": {"notes": ["The plasma frequency is 3.47 eV in the ab plane and 1.91 along c, with a root mean square of 3.04. On their own k-mesh, these sums have 0.41 states per eV and atom at the Fermi level.", "The resistivity times λ is 15.4 × 10⁻¹⁶ Ω m² in the ab plane and 35.8 along c, with a harmonic mean of 19.0."]}, "run_times": {"this_property": ["r²SCAN single point with band energies, 3 runs (16 atoms, 484 k-points, spin-polarised): from 15 s (bands at 56 k-points) to 45 s (bands at 320 k-points) on 16 vCPUs (AMD EPYC), summing to 87 s.", "BoltzTraP2, band interpolation and Boltzmann transport, 2 runs (16 atoms, 10 bands): 4 s (56 irreducible k-points) and 4 s (128 irreducible k-points) on 4 vCPUs (AMD EPYC).", "Together these used 24 vCPU-minutes."]}}